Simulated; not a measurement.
{"material": "amorphous SiO₂/largely crystalline HfO₂ with an oxide layer of 75% Ca and 25% Ti", "family": "dipole layers between amorphous silica and largely crystalline hafnia", "design": {"dopant": "Ti", "codopant": "Ca", "share": 75}, "added_cations_1e14_per_cm2": {"Ca": 5.44, "Ti": 1.81}, "method": "Learned potentials made this structure. NEP89 quenched the two films, and PET-MAD relaxed them, and then, with every mass set to 25 u, melted the middle of the stack at 5000 K, held it at 3200 K for 4.5 ps, cooled it to 1400 K in 9 ps and then to 100 K, and relaxed it. r²SCAN in our DFT code at 500 eV (PAW, Γ point, dipole correction) then relaxed it for up to 12 steps, towards 0.12 eV/Å. Atoms tagged 0 stayed where the potentials put them, and those tagged 2 moved as one body. The undoped stacks' and crystalline oxides' values were calculated beforehand in our DFT code, with the same PAW files. A threshold shift is the vacuum step of a blank, which is the same stack with a layer of HfO₂, less this stack's.", "check_against_measurements": {"summary": "This method missed its check against measured shifts twice. At first, against the stack with no layer, only three of La, Al, Y, Mg and Sc had the right sign, where four were asked. The blank was brought in after that, and Ti, Ta, Sr and three lanthanides were tried, the last with Y standing in for them in the melt. Differences between layers were then 0.32 V off (root mean square), where 0.25 was allowed and predicting no change gives 0.44. Against the blank, ten of the 11 shifts were too negative, and two of the three measured as positive weren't reproduced. The most negative shift was about twice the largest reported for it, and for the four new elements with negative measured shifts, differences were no better than predicting none. So the check supports a large change's direction, and not its size. Most measured doses are unknown, and two values are inferred from abstracts. The other elements, and the gap, thickness and energy, are unchecked.", "properties": {"threshold shift": {"bar": "missed, with differences between layers 0.32 V off, where 0.25 was allowed and predicting no change gives 0.44, and two of three measured positive shifts not reproduced", "least_change_taken_as_resolved": "0.75 V"}}}, "limits": "There is no silicon channel, gate metal or fixed charge, and the layer was put at the interface by hand. The potentials have no explicit long-range electrostatics. PET-MAD's energies favour large dipoles more than r²SCAN's do, so it probably exaggerates differences between layers. The slab's free faces can set its gap. The melt's height is fixed by an assumed volume for each oxide, which the added thickness mostly repeats.", "zero_of_the_shifts": "The blank only adds HfO₂ to HfO₂, which should shift nothing, yet its vacuum step lies 0.26 ± 0.05 V from that of the stack with no layer, for an unknown cause. So the zero of these shifts is unsure by about that much, and those from the blank were mostly more negative than the measured ones.", "cells": 128, "threshold_shift_V": {"mean": -0.563, "standard_error": 0.072}, "added_thickness_angstrom": {"mean": 2.124, "standard_error": 0.021}, "slab_gap_r2SCAN_plus_HSE06_opening_eV": {"mean": 4.529, "standard_error": 0.05}, "energy_per_cation_from_crystalline_oxide_eV": {"mean": -0.543, "standard_error": 0.028}, "single_cells_shifts_V": [-0.71, -2.18, -0.92, -1.16, -1.37, -1.64, 0.02, -0.71, 0.24, -1.12, -1.21, -1.1, -0.14, 0.93, -0.31, -1.56, -1.37, 0.36, 0.34, 1.31, -1.81, 0.1, -0.64, 1.48, -0.44, -0.75, -2.3, -0.12, -0.93, 0.95, -0.89, -1.58, -1.78, -1.06, -0.05, -1.01, -1.09, 0.85, -0.5, 0.04, -1.41, 0.55, -0.86, -1.57, -2.8, -0.31, 0.53, -0.01, 0.48, -0.94, -1.3, -1.46, -1.08, 0.27, 0.8, -0.74, -0.29, -0.57, 0.41, -1.24, -0.05, -2.41, -0.8, 0.04, -0.58, 0.91, -0.77, -2.03, -0.58, -0.62, -0.62, -1.01, 0.36, -0.53, -0.06, -1.53, -0.99, -1.16, -0.93, -0.65, 0.32, 0.57, 0.08, -1.56, -0.46, -1.57, -0.11, 0.43, -0.86, -0.25, -1.47, -0.14, -0.72, 0.74, -0.09, 0.03, -0.85, -0.61, -0.79, -0.96, -0.78, -1.97, -0.93, -0.11, -0.06, -1.37, -0.76, -0.48, -0.28, -0.32, -0.58, -0.5, 0.77, -0.91, -0.62, -0.71, -1.23, 1.3, -0.54, 0.73, -0.96, -1.09, -0.16, -1.22, -1.13, -0.65, -0.31, 0.4], "report": "Means over 128 cells, each ± its standard error. Learned potentials melted, quenched and relaxed them, and r²SCAN relaxed their middles further.\nThreshold shift from the blank: −0.56 ± 0.07 V. Single cells scatter by 0.82 V, with quartiles of −1.09, −0.63 and −0.05 V.\nThat is a dipole of −0.21 ± 0.03 D for each added cation, counted positive where the hafnia's side is positive.\nFrom the stack with no layer, the shift would be −0.30 ± 0.08 V. The check against measurements didn't settle which zero is better.\nFormal ionic charges on the same atoms, with no electronic screening, would give −0.65 ± 0.27 V from the blank.\nIn 4 of the cells, HSE06 at fixed atoms moves the shift by −0.05 ± 0.02 V. That isn't included.\nNo measured shift was compared for Ca.\nMeasured with Ti alone, in other stacks: about +0.25 V for 1 nm of its oxide (Maeng et al., Applied Physics Letters 96, 082905, 2010).\nCa: effective coordination number 4.8, with Ca–O bonds of 2.34 Å. Of its oxygens, 52% also bind Si and 55% Hf. Its depths have a standard deviation of 2.0 Å.\nTi: effective coordination number 4.2, with Ti–O bonds of 1.86 Å. Of its oxygens, 34% also bind Si and 54% Hf. Its depths have a standard deviation of 1.6 Å.\nAgainst the stack with no layer, Si–O–Si bridges change by −2.2 ± 0.2 a cell, and oxygens on just one Si by +4.5 ± 0.4. Against the blank, whose HfO₂ itself opens about two bridges, they change by −0.1 ± 0.2 and +0.4 ± 0.4.\nThickness added to the stack with no layer: +2.12 ± 0.02 Å. The melt was held 2.14 Å taller, by an assumed 29.4 Å³ for each added cation with its oxygen, so this thickness mostly repeats an input.\nGap of the whole slab: 4.53 ± 0.05 eV, against 5.09 in the blank. It is r²SCAN's mean of 3.27 eV, plus the 1.25 eV that HSE06 adds in 4 of the cells.\nIn r²SCAN the highest filled state lies 94% on O, with 29% in the two unmelted outer layers. In r²SCAN the lowest empty state lies 68% on Ti, 24% on O, with 4% in the two unmelted outer layers. A state's shares are as our DFT code divides it among the atoms, and another division would give other shares.\nEnergy to take in a cation from CaO (space group 225, relaxed in r²SCAN in VASP) and TiO₂ (space group 136, relaxed in r²SCAN in VASP): −0.54 ± 0.03 eV. It includes what the fast quench leaves in the glass.\nr²SCAN's root mean square force on the melted atoms was 0.20 eV/Å before it relaxed them. The largest force left in a cell has a median of 0.10 eV/Å, and is at most 2.61.", "run_times": ["melt and quench of 2 cells with the learned potential PET-MAD, 64 runs (162 atoms): 3,599 to 6,695 s each on 4 vCPUs (AMD EPYC, Intel Xeon).", "r²SCAN relaxation in our DFT code, 128 runs (162 atoms): 122 to 796 s each on 16 vCPUs (AMD EPYC, Intel Xeon).", "HSE06 single point in our DFT code, 4 runs (162 atoms): 448 to 781 s each on 16 vCPUs (AMD EPYC, Intel Xeon)."]}